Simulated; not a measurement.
{"molecule": "WH2Cl4", "what": "The cross section and rate for the ionisation of tetrachlorodihydridotungsten by electrons, with its polarisability, in the gas", "formula": "H2Cl4W", "about": "Each species is calculated as one molecule in vacuum, in its lowest form found. Molecules are chosen to fill series, and some have never been made.", "series": ["The ions of WCl4X2, in the gas", "The ions of WHₙCl4, in the gas", "The ions of WH₆₋ₙClₙ, in the gas", "The ions of WH2Clₙ, in the gas"], "method": {"structure": "The lowest form found of the neutral, a singlet, from starts that the learned potential OrbMol-v2 proposed. It was relaxed in ωB97X-D3(BJ), in PySCF.", "cross_section": "The binary-encounter-Bethe (BEB) model of Kim and Rudd (Phys. Rev. A 50, 3954), a formula with no fitted constant, on the binding and kinetic energies of Hartree–Fock orbitals from PySCF 2.15.1. Those are in def2-TZVP. The level with the largest share (96%) of the orbital that ωB97X-D3(BJ)'s ion lacks is moved to ωB97M-V's vertical ionisation energy, as is any that lies above that, and the others keep Hartree–Fock's energies, which are often too deep. The rates depend strongly on those levels, so they're rougher than the peak. It's the total over all the ions that a collision gives, but leaves out excitation followed by autoionisation. Orbitals of like energies are listed together. Atoms beyond Ne have that basis uncontracted, and SBKJC core potentials, after Huo and Kim (Chem. Phys. Lett. 319, 576). Ionisation from those cores is left out.", "on_G₀W₀'s_levels": "The same sum, on ωB97X-D3(BJ)'s orbitals in that basis, with their binding energies from PySCF's G₀W₀ (density-fitted, by analytic continuation), and with no level moved. Each estimates a band of the photoelectron spectrum, without spin–orbit coupling, though beyond about 20 eV a real band often breaks up into satellites. Levels that DFT puts deeper than 40 eV only keep DFT's energies, and are marked so. A level's make-up is Löwdin's, in the free atoms' orbitals.", "dipole_and_polarisability": "ωB97M-V without its VV10 term, in PySCF, with all electrons in x2c-TZVPPall and diffuse functions. The polarisability is the electronic part alone, from the dipole in small static fields."}, "checks_against_measurements": ["On 1 measured peak cross section of a transition metal's compound, BEB on Hartree–Fock's levels is off by 0.30 Å² (2.0%), but that is too few to judge. BEB on G₀W₀'s levels is off by 9.7%.", "The rates, and the cross sections away from the peak, aren't checked.", "On 23 measured first photoelectron bands of transition metals' compounds (mostly closed shells), G₀W₀ is off by a mean of 0.25 eV (2.6%) and at most 0.7 eV, which passes the limit of 5% that was set beforehand. Their deeper levels aren't checked.", "On 16 measured polarisabilities (of hydrides, halides, three metallocenes and OsO4), ωB97M-V is off by a mean of 0.31 Å³ (3.6%), which passes the limit of 6% that was set beforehand, as do its trends. It had no case like this one, so this counts as unchecked."], "vertical_ionisation_energy_eV": {"ωB97M-V": 10.37, "PBE0-D3(BJ)": 10.07, "r²SCAN-D4": 9.84, "B2GP-PLYP-D3(BJ)": 10.12, "CCSD(T)": 10.29}, "Hartree–Fock_orbitals_[binding_eV,kinetic_eV,electrons]": [[11.4, 29.2, 2, "moved to the ionisation energy"], [12.3, 25.6, 2], [12.7, 25.0, 6], [13.9, 22.6, 2], [14.5, 26.5, 2], [14.6, 22.8, 4], [15.3, 26.0, 2], [15.4, 21.5, 2], [16.1, 28.5, 2], [16.9, 28.2, 2], [17.2, 20.6, 2], [29.9, 16.0, 6], [30.8, 14.6, 2], [58.2, 50.1, 6], [98.8, 36.9, 2]], "BEB_cross_section_Å²": {"12 eV": 0.212, "15 eV": 1.56, "20 eV": 5.69, "30 eV": 11.3, "50 eV": 15.9, "70 eV": 16.7, "100 eV": 16.2, "200 eV": 12.7, "500 eV": 7.36, "1000 eV": 4.44}, "its_peak": {"eV": 72, "Å²": 16.7}, "BEB_rate_coefficient_for_Maxwellian_electrons_m³_per_s": {"kT = 2 eV": {"value": 2.4e-16, "with_the_methods'_highest_and_lowest_ionisation_energies": [2.4e-16, 2.8e-16]}, "kT = 3 eV": {"value": 2.5e-15, "with_the_methods'_highest_and_lowest_ionisation_energies": [2.5e-15, 2.7e-15]}, "kT = 5 eV": {"value": 1.9e-14, "with_the_methods'_highest_and_lowest_ionisation_energies": [1.9e-14, 2e-14]}, "kT = 10 eV": {"value": 1.1e-13, "with_the_methods'_highest_and_lowest_ionisation_energies": [1.1e-13, 1.1e-13]}}, "on_G₀W₀'s_levels": {"G₀W₀_levels_[binding_eV,kinetic_eV,electrons,make-up]": [[10.5, 29.5, 2, "60% Cl 3p, 22% H 1s"], [11.4, 26.0, 2, "100% Cl 3p"], [11.8, 25.3, 6, "95% Cl 3p"], [12.8, 22.9, 2, "86% Cl 3p"], [13.2, 23.3, 2, "92% Cl 3p"], [13.5, 25.0, 4, "84% Cl 3p"], [13.9, 26.6, 2, "53% Cl 3p, 25% W 5d"], [14.2, 22.6, 2, "71% Cl 3p, 29% W 5d"], [14.2, 28.3, 2, "47% W 5d, 38% Cl 3p"], [15.1, 28.4, 2, "46% Cl 3p, 34% W 5d"], [15.5, 21.0, 2, "58% Cl 3p"], [25.1, 16.1, 6, "93% Cl 3s"], [25.9, 14.8, 2, "79% Cl 3s"], [52.2, 50.1, 6, "98% W 5p", "DFT's"], [88.1, 37.4, 2, "97% W 5s", "DFT's"]], "BEB_cross_section_Å²": {"12 eV": 0.314, "15 eV": 2.66, "20 eV": 7.7, "30 eV": 14.1, "50 eV": 18.8, "70 eV": 19.5, "100 eV": 18.6, "200 eV": 14.4, "500 eV": 8.24, "1000 eV": 4.95}, "its_peak": {"eV": 68, "Å²": 19.5}, "BEB_rate_coefficient_for_Maxwellian_electrons_m³_per_s": {"kT = 2 eV": 3.6e-16, "kT = 3 eV": 3.6e-15, "kT = 5 eV": 2.6e-14, "kT = 10 eV": 1.4e-13}, "agreement": "Its first level, at 10.45 eV, is 1% above ωB97M-V's vertical ionisation energy without its spin–orbit shift. Its peak is 17% above that on Hartree–Fock's levels, and its rate at kT = 3 eV is 45% above theirs."}, "in_ωB97M-V": {"dipole_moment_D": 0.14, "mean_polarisability_Å³": 16.3}, "atoms_in_ωB97X-D3(BJ)_Å": "W 0.000 0.000 0.000; H -0.256 -1.159 -1.158; H -0.740 -1.421 0.429; Cl 1.877 -1.176 0.372; Cl 0.902 1.083 -1.804; Cl -0.321 0.414 2.229; Cl -2.093 0.616 -0.535", "run_times": ["ωB97X-D3(BJ) relaxations of a neutral species, with its vibrations, and its single points in four functionals and with spin–orbit coupling, and its ions at that structure, its Hartree–Fock orbitals and its dipole in small fields, in PySCF (7 atoms): 855 s on 8 vCPUs (AMD EPYC).", "ωB97X-D3(BJ) single points of a neutral and its cation, with the neutral's Hartree–Fock orbitals and G0W0 levels, in PySCF (7 atoms): 118 s on 4 vCPUs (AMD EPYC)."]}